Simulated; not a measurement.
{"formula": "Bi2CoFeO6", "space_group": "P4mm", "property": "Bader charges", "method": {"name": "r²SCAN+U (U = 2.3 eV on Co and 2.5 eV on Fe), with Bader's analysis of the density", "program": "our DFT code", "known_error": "In our tests on over 100 crystals, our DFT code's and VASP's mean charges of an element differed by 0.01 e in the median, and by about 0.3 e at most, in perchlorates, where our DFT code's match a calculation with all the electrons."}, "notes": ["Sites are numbered by element in the order of the structure's list, and are given only where an element's atoms differ by 0.05 e or more.", "A Bader charge is not an oxidation state: in a salt it's usually smaller, and in an alloy it also counts how the atoms share the space.", "Our own script averages the atoms' charges, and gives any maximum of the density on a bond between two like atoms of a non-metal or metalloid to those atoms.", "The values leave out spin–orbit coupling.", "The remaining notes are on the crystal's structure and ground state.", "In our tests on oxides, the gap in r²SCAN with a U missed measured ones by 0.5 eV on average, and was about as often too wide as too narrow.", "With spin–orbit coupling a gap in r²SCAN+U is usually too narrow, so it needn't be nearer the real one than the gap without.", "r²SCAN+U can choose the wrong magnetic order, or give one to a crystal that really has none."], "values": {"mean_charges_e": {"Bi": 1.95, "Co": 1.65, "Fe": 1.84, "O": -1.23}, "charges_of_unlike_sites_e": {"O1": -1.17, "O2": -1.25, "O3": -1.22, "O4": -1.27}, "mean_basin_volumes_Å3": {"Bi": 18.7, "Co": 8.7, "Fe": 8.7, "O": 12.9}}, "structure": {"cell": {"a": 3.721, "c": 9.536}, "sites": [["Bi", "1a", 0, 0, 0], ["Bi", "1a", 0, 0, 0.4936], ["Co", "1b", 0.5, 0.5, 0.2123], ["Fe", "1b", 0.5, 0.5, 0.7105], ["O", "1b", 0.5, 0.5, 0.3971], ["O", "1b", 0.5, 0.5, 0.9004], ["O", "2c", 0.5, 0, 0.1383], ["O", "2c", 0.5, 0, 0.6327]], "relaxed_in": "r²SCAN+U (U = 2.3 eV on Co and 2.5 eV on Fe)", "starting_structure": "a calculated one from the Materials Project"}, "ground_state": {"method": "r²SCAN+U", "program": "our DFT code", "energy_above_hull_meV_per_atom": 34, "magnetic_order": "antiferromagnetic"}, "run_times": {"this_property": ["Our DFT code, r²SCAN+U single point with Bader charges (20 atoms, 150 k-points, spin-polarised): 21 s on 16 vCPUs (AMD EPYC)."]}}